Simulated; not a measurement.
{"formula": "MgPdAs", "space_group": "F-43m", "property": "optical response and colour of a metal", "method": {"name": "r²SCAN", "program": "dft", "known_error": "In our tests on 21 metals, its reflectance near 633 nm missed the measured one by 4 percentage points in the median, but by 19 to 28 in copper, TiN and AuAl₂, and in an earlier test by 38 in VN."}, "notes": ["The spectrum is that of independent particles, without local fields or spin–orbit coupling. The free electrons' damping isn't calculated, but taken as 0.1 eV. The transitions between bands are smeared by 0.1 eV, and their lifetimes, which would smooth peaks and dips, are left out.", "A reflectance is a flat surface's at normal incidence, and the colour is that of its mirror reflection in daylight. They and ε are means over polarisations. The film is free-standing and has that mean ε, and the sunlight is AM1.5G. The sphere is far smaller than the wavelength, and a value for a range is a mean over photon energy. The dip is the lowest clear local minimum from 390 to 750 nm, and its place is only rough.", "The lowest plasmon is taken as the first energy at which ε₁ rises through zero with an ε₂ under 2, or under 5 if that zero is sharp. The strongest peak of energy loss can lie far higher."], "caution": "The crystal's structure or ground state is in some doubt; see the notes after the results.", "structure": {"cell": {"a": 6.037}, "sites": [["Mg", "4a", 0, 0, 0], ["Pd", "4c", 0.25, 0.25, 0.25], ["As", "4b", 0.5, 0.5, 0.5]], "relaxed_in": "r²SCAN", "starting_structure": "a calculated one, made by putting other elements into a structure from the Materials Project or the Crystallography Open Database and relaxing it with the learned potential PET-OMat"}, "values": {"unscreened_plasma_energy_of_free_electrons_eV": 5.93, "lowest_plasmon_eV": 2.17, "interband_onset_eV": null, "width_of_clear_window_above_plasmon_eV": 0.0, "reflectance_percent": {"450 nm": 22, "550 nm": 12, "633 nm": 62, "650 nm": 67}, "permittivity_at_633_nm": {"ε1": -3.2, "ε2": 2.2}, "dip_in_reflectance": {"wavelength_nm": 540, "reflectance_percent": 12}, "interband_ε2": {"0.5 eV": 4.5, "0.75 eV": 15, "1 eV": 16, "1.25 eV": 8.0, "1.5 eV": 4.3, "2 eV": 1.6, "3 eV": 6.0, "5 eV": 8.7}, "plasmonic_quality_−ε1/ε2_at_633_nm": 1.5, "colour_CIELAB": {"L*": 55, "a*": 44, "b*": 4, "C*": 44}, "sunlight_absorbed_by_an_opaque_piece_percent": 40, "daylight_through_a_10_nm_film_percent": 78, "absorption_of_a_small_sphere_in_water_um2_per_um3": {"400 to 700 nm": 28, "700 to 1350 nm": 7.7}, "mean_interband_ε2_from_800_to_2500_nm": 10}, "ground_state": {"method": "r²SCAN", "program": "dft", "energy_above_hull_meV_per_atom": 44, "magnetic_order": "none"}, "notes_on_the_results": {"notes": ["With the transitions between bands, the lowest plasmon lies at 2.17 eV, where the mean ε₁ rises through zero and ε₂, with the free electrons' part, is 2.0.", "Up to 8 eV, the mean ε₂ of the transitions between bands has local peaks of 18 at 0.9 eV, 13 at 4.1 eV, 8.7 at 5.1 eV and 7.0 at 7.3 eV. It is already over 1 at 0.3 eV, the lowest energy that is looked at, so no onset is given. It is over 1 at the plasmon, so no clear window, in which it would stay under 1, opens there.", "Between 0.5 and 5 eV, a small sphere of it in water absorbs with its most prominent peak at 1.96 eV, where its cross-section for each volume is 95 μm² per μm³ and ε is −3.2 + 2.2i. The sphere's plasmon needs ε₁ near −3.5 and a small ε₂.", "The remaining notes are on the crystal's structure and ground state.", "The crystal lies 44 meV per atom above another structure of this formula, one from our own calculations in space group I4/mmm."]}, "run_times": {"this_property": ["r²SCAN single point with independent-particle optics (3 atoms, 10×10×10 k-mesh, 44 bands, k·p interpolation between the k-points): 31 s on 4 vCPUs (Intel Xeon)."]}}